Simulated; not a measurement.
{"material": "amorphous SiO₂", "defect": "Cu in place of Si", "method": "These results are calculated by density functional theory, in the hybrid HSE06 unless a key names another functional. The film is modelled by 6 periodic cells, with no surface, which were chosen from 12 for a low energy, a wide gap and few dangling bonds. First the learned potential PET-MAD-S 1.6 quenched them from the melt at about 80 K/ps, with springs to keep hot anions from pairing. r²SCAN then aged each by keeping whichever of over 100 local disturbances lowered it, and r²SCAN+rVV10 relaxed it to zero stress. Plain r²SCAN then relaxed its atoms once more. Each site is a random Si atom of a cell. The film only relaxes about the defect, and isn't melted or annealed with it, so an impurity that was there during growth may be bonded otherwise. Our plane-wave PAW DFT code relaxed each charge at fixed volume and spin, first in r²SCAN (500 eV) from distorted starts and from the neighbouring charges' structures, and then in HSE06 (450 eV) from the best of those, at the k-point (¼, ¼, ¼), with Γ too for the band edges. Spin–orbit coupling and zero-point motion are left out. Charged cells have Kumagai and Oba's correction, and vertical levels that of Gake et al., both in our own code, with the film's dielectric constants from perturbation theory in r²SCAN, at Γ in one to three of its cells. A carrier that is trapped away from the defect gets a point charge of its own, even in a neutral cell. Where such a neutral has one pair and no spin, the defect's point charge is shifted by the dipole of the ions' moves. With a distant carrier the correction is rough, and can be off by more than the error stated below.", "known_error": "In our tests, mostly on vacancies, H and main-group guests in oxides and nitrides, a site's thermodynamic level in HSE06 moved by 0.05 eV in VASP at the same structures (root mean square), by 0.2 in a cell four times as large, and by 0.2 with 60% more starts, which moved a mean of six sites by 0.1. Most hardly moved, and a few by 1 eV or more. Those starts moved HSE06's vertical levels by 0.4 eV, and formation energies in both HSE06 and r²SCAN by 0.2, apart from two sites in Si₃N₄. Where we compared them, HSE06's gaps of such cells lay from about 1.5 eV under measured ones (SiO₂ and AlN) to about 1 over (Nb₂O₅), so whether a level near an edge is in a real film's gap isn't settled.", "check_against_measurements": "In HSE06, eleven vertical levels in amorphous oxides were 0.9 eV from measured absorption, photoemission and detrapping energies (root mean square), which misses our bar of 0.6, though an absorption also has the attraction that these leave out. The error in a change was 1.2 eV, against 2.1 for predicting none. HSE06's thermodynamic levels in two silicate glasses failed against redox potentials in melts: under 80% of pairs were in order, and changes were worse than predicting none. A melt compensates each charge and these cells don't, and the errors follow the defect's charge, by about 1 eV for each unit.", "warnings": ["Some of these results are doubtful; see the notes after them."], "definitions": "A level is the Fermi level at which two relaxed charges are equal in energy, whatever barrier lies between them. A vertical level keeps the atoms of its first charge, and has no attraction between electron and hole. Each method's edges are its own highest filled and lowest empty levels of the same cell with nothing added. They can be tail states, and they and the film's own traps can lie on the miscoordinated atoms that a fast quench leaves. U is the level at which a charge gains an electron less that at which it loses one. It is given only at sites where every carrier is on or beside the defect, and the spin on the Cu changes in both steps with no bond between anions made or broken, so its mean needn't be the difference of the mean levels. A carrier counts as spread if under about half of it lies in a sphere of 15 atoms' volume. So small a cell can't hold a shallow, hydrogen-like state. A state with no unpaired electron is spin-restricted. Some vertical levels' final states were also tried with two unpaired electrons, of parallel or opposed spins, and the lowest that is on or beside the defect counts. Each method has its own state of each charge, which is the lowest that it found before any correction, except that one with a spread carrier has to be 0.7 eV lower to count, and one with a carrier trapped elsewhere 0.5 eV. Charges that weren't tried can be lower, as the film itself can trap further carriers. A bond is any contact within 0.45 Å of the covalent radii's sum that no third atom bridges at over 80°. But two cations, or two anions, that have two N or O neighbours in common count as bonded only if they share a filled orbital near the gap. Formation energies have the Fermi level at the method's own valence edge, and exchange atoms with fcc Cu and Si. They leave out what the glass itself gained, where undoing the defect shows a gain. If the Cu held all the change, its formal valence would be the charge plus 4.", "charges_tried": ["0", "−1", "−2"], "charges_left_out_as_too_large_for_the_cell": ["−3"], "sites": 6, "levels": [{"charges": "0/−1", "above_valence_edge_in_hse06_ev": null, "below_conduction_edge_in_hse06_ev": null, "above_valence_edge_by_site_in_hse06_ev": [null, 2.09, 2.1, 2.14, 2.06, 2.61], "above_valence_edge_in_r2scan_ev": {"mean": 1.66, "standard_deviation": 0.03, "sites": 6}, "notes_on_hse06": ["At 3 of the 6 sites the spin changes on the atoms beside the Cu, and hardly on the Cu itself.", "At 1 of the 6 sites there is no value, as our model of point charges can't reliably place the carriers of charge 0."]}, {"charges": "−1/−2", "above_valence_edge_in_hse06_ev": {"mean": 4.74, "standard_deviation": 0.17, "sites": 6}, "below_conduction_edge_in_hse06_ev": {"mean": 2.76, "standard_deviation": 0.18, "sites": 6}, "above_valence_edge_by_site_in_hse06_ev": [4.69, 4.64, 4.68, 4.71, 4.62, 5.08], "above_valence_edge_in_r2scan_ev": {"mean": 4.37, "standard_deviation": 0.16, "sites": 6}}], "vertical_levels": [{"from_charge": "0", "to_charge": "−1", "above_valence_edge_in_hse06_ev": {"mean": 4.43, "standard_deviation": 1.44, "sites": 5}, "below_conduction_edge_in_hse06_ev": {"mean": 3.04, "standard_deviation": 1.46, "sites": 5}, "above_valence_edge_by_site_in_hse06_ev": [null, 3.63, 2.97, 3.65, 6.32, 5.6], "notes_on_hse06": ["At 1 of the 6 sites there is no value, as a carrier lay away from the defect, the orbital nearest the gap wasn't the defect's, the changed state wasn't found on it, a calculation failed, or a relaxed state is in doubt. Any mean leaves such sites out."]}, {"from_charge": "−1", "to_charge": "0", "above_valence_edge_in_hse06_ev": {"mean": 1.19, "standard_deviation": 0.05, "sites": 6}, "below_conduction_edge_in_hse06_ev": {"mean": 6.3, "standard_deviation": 0.06, "sites": 6}, "above_valence_edge_by_site_in_hse06_ev": [1.22, 1.13, 1.27, 1.18, 1.15, 1.18]}, {"from_charge": "−1", "to_charge": "−2", "above_valence_edge_in_hse06_ev": {"mean": 5.94, "standard_deviation": 0.3, "sites": 6}, "below_conduction_edge_in_hse06_ev": {"mean": 1.55, "standard_deviation": 0.3, "sites": 6}, "above_valence_edge_by_site_in_hse06_ev": [5.85, 5.92, 5.84, 5.78, 5.69, 6.54]}, {"from_charge": "−2", "to_charge": "−1", "above_valence_edge_in_hse06_ev": {"mean": 3.64, "standard_deviation": 0.12, "sites": 6}, "below_conduction_edge_in_hse06_ev": {"mean": 3.85, "standard_deviation": 0.14, "sites": 6}, "above_valence_edge_by_site_in_hse06_ev": [3.58, 3.52, 3.58, 3.7, 3.62, 3.86]}], "states_in_hse06": [{"charge": "0", "sites_by_where_its_carriers_lie": {"on or beside the defect": 5, "some trapped elsewhere in the film": 1}, "sites_where_it_is_the_lowest_of_the_charges_tried_somewhere_in_the_gap": 5, "sites_where_the_lowest_charge_is_unknown_as_one_has_no_energy": 1, "sites_by_unpaired_electrons": {"1": 4, "3": 2}, "sites_by_element_with_most_spin": {"Cu": 5, "O": 1}, "sites_with_a_new_bond_between_anions": {"O–O": 3}, "the_guests_spin_and_bonds_are_of": "the 5 of these sites with no carrier elsewhere", "spin_on_the_added_Cu_where_the_state_has_unpaired_electrons": {"mean": 0.73, "standard_deviation": 0.46, "sites": 5}, "bonds_of_the_added_Cu": {"O": {"mean_number": 3.6, "mean_length_angstrom": 1.83}}, "formation_energy_in_r2scan_ev": {"mean": 10.24, "standard_deviation": 0.59, "sites": 6}}, {"charge": "−1", "sites_by_where_its_carriers_lie": {"on or beside the defect": 6}, "sites_where_it_is_the_lowest_of_the_charges_tried_somewhere_in_the_gap": 5, "sites_where_the_lowest_charge_is_unknown_as_one_has_no_energy": 1, "sites_by_unpaired_electrons": {"2": 4, "0": 2}, "sites_by_element_with_most_spin": {"Cu": 4}, "spin_on_the_added_Cu_where_the_state_has_unpaired_electrons": {"mean": 1.1, "standard_deviation": 0.01, "sites": 4}, "bonds_of_the_added_Cu": {"O": {"mean_number": 4.0, "mean_length_angstrom": 1.82}}, "formation_energy_in_r2scan_ev": {"mean": 11.9, "standard_deviation": 0.61, "sites": 6}}, {"charge": "−2", "sites_by_where_its_carriers_lie": {"on or beside the defect": 6}, "sites_where_it_is_the_lowest_of_the_charges_tried_somewhere_in_the_gap": 5, "sites_where_the_lowest_charge_is_unknown_as_one_has_no_energy": 1, "sites_by_unpaired_electrons": {"1": 6}, "sites_by_element_with_most_spin": {"Cu": 6}, "spin_on_the_added_Cu_where_the_state_has_unpaired_electrons": {"mean": 0.79, "standard_deviation": 0.03, "sites": 6}, "bonds_of_the_added_Cu": {"O": {"mean_number": 4.0, "mean_length_angstrom": 1.92}}, "formation_energy_in_r2scan_ev": {"mean": 16.27, "standard_deviation": 0.46, "sites": 6}}], "film": {"cells": 6, "atoms_in_a_cell": {"O": 72, "Si": 36}, "atoms_of_all_its_cells_by_number_of_bonds_in_r2scan": {"O": {"2": 432}, "Si": {"4": 216}}, "density_in_r2scan_rvv10_g_per_cm3": 2.26, "static_dielectric_constant_in_r2scan": 3.8, "electronic_dielectric_constant_in_r2scan": 2.14, "gap_in_hse06_ev": 7.49, "gap_in_r2scan_ev": 6.37, "cells_found_to_trap_one_hole_stably_with_nothing_added_in_hse06": "2 of 6", "cells_found_to_trap_one_electron_stably_with_nothing_added_in_hse06": "1 of 6"}, "notes_on_the_results": {"warnings": ["HSE06 often shares a hole between two O in silica, as at five of our six sites of Al there, where spin resonance finds it on one."]}, "run_times": ["a batch of r²SCAN relaxations in our DFT code, 74 runs (108 atoms): 15 to 1,381 s each on 16 vCPUs (AMD EPYC, Intel Xeon).", "a batch of r²SCAN single points in our DFT code, 6 runs (108 atoms): 9 to 12 s each on 16 vCPUs (AMD EPYC).", "a batch of HSE06 relaxations in our DFT code, 33 runs (108 atoms): 57 to 4,000 s each on 16 vCPUs (AMD EPYC).", "a batch of HSE06 single points in our DFT code, 12 runs (108 atoms): 28 to 1,282 s each on 16 vCPUs (AMD EPYC).", "a further r²SCAN relaxation in our DFT code, 41 runs (108 atoms): 265 to 1,218 s each on 4 vCPUs (Intel Xeon).", "a further r²SCAN relaxation in our DFT code, 2 runs (108 atoms): 61 to 449 s each on 16 vCPUs (Intel Xeon).", "a further HSE06 relaxation in our DFT code, 10 runs (108 atoms): 82 to 1,596 s each on 16 vCPUs (Intel Xeon).", "a further HSE06 single point in our DFT code, 8 runs (108 atoms): 176 to 906 s each on 8 vCPUs (Intel Xeon).", "a further r²SCAN relaxation in our DFT code, 2 runs (108 atoms): 359 to 411 s each on 5 vCPUs (Intel Xeon).", "a further r²SCAN relaxation in our DFT code (108 atoms): 320 s on 6 vCPUs (Intel Xeon).", "a further HSE06 relaxation in our DFT code, 6 runs (108 atoms): 249 to 1,345 s each on 8 vCPUs (Intel Xeon).", "a further r²SCAN relaxation in our DFT code: 70 s on 8 vCPUs (Intel Xeon)."]}